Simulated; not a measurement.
{"fragment": "H", "formula": "H", "covered_by": "Co(Cp)*, 2 in the cell, or 1.3 a nm²", "abbreviations": {"Cp": "cyclopentadienyl, C5H5"}, "face": "CoSi₂(111)", "about": "Part of a network of reactions for the thermal atomic layer deposition of CoSi2 on itself. The slab was cut from the crystal at rev-vdW-DF2's lattice (a = 5.349 Å), and is 10.7 Å thick, with its lowest 50% of atoms held and Si outermost. In rev-vdW-DF2 it had the lowest surface energy of 18 endings of 9 low-index faces that aren't polar, each in its smallest cell, at chemical potentials midway between those of the film's equilibria with its two neighbouring solids. In rev-vdW-DF2's tests of this slab with Cl, CO and an adatom, a finer k-mesh than the energies' moved an energy of adsorption by up to 0.02 eV (1.6%), a wider cell (where the site was the same) by 0.01 eV (1.2%), and more held layers by 0.09 eV (7.5%), where the percentages are of those energies' mean size.", "method": "Plane-wave PAW DFT in our DFT code. rev-vdW-DF2 made the structures and vibrations, from starts that learned potentials proposed, and r²SCAN+rVV10, optB88-vdW and RPBE are single points on those structures. optB88-vdW is close kin to rev-vdW-DF2, so their agreement shows little. RPBE has no dispersion, so it binds large fragments too weakly, to the slab and to each other. A star marks what is adsorbed. Energies are electronic, with no zero-point energy unless they say so. PET-MAD ran with D3 dispersion. The slab is Co48Si96, with its lowest 72 atoms held, in a cell of 1.49 nm² by 27.5 Å, with a dipole correction. Its k-mesh is 2×2 shifted for structures and 3×3 shifted for energies, which are extrapolated from a Gaussian smearing of 0.2 eV. Each energy had a search for lower electronic states. rev-vdW-DF2's also tested for a magnet, and the other methods have spin only where it found one. In a bond or a structure the slab's atoms are marked (s) and the layer's (l), and z is from the slab's highest atom under the layer alone. Atoms count as bonded within 1.22 times the sum of their covalent radii plus 0.1 Å, and hollows of different stacking aren't told apart. Wavenumbers are with the slab held still, so by the reduced mass the stretch of a bond to one of its atoms is too low, by up to about half where that atom is much the lighter. The layer is held still too, so the stretch of a heavy atom's bond to one of its light atoms can be several times too low. The layer's copies are spectators, and whatever the equation names is added to them. Every structure has that same count, which stay whole on the slab but are arranged anew, and its energy is taken against the layer alone, as its own search arranged it, which needn't be the lowest way. What is added can squeeze the spectators into the rest of a small cell, which can cost more than on a wide face at this coverage. Only a metal atom that is added, bare or in a complex, may bond to spectators, and not if one of its ligands is their like. Any other bond to one counts as another species, and so as another step. Whether such a layer would form, or last at a process's temperature, isn't tested here.", "the_layer_alone_in_rev-vdW-DF2": {"copies_by_their_bonds": {"Co to 3 Co and 4 Si": 2}}, "known_errors": ["Against 9 binding energies of H, O and small molecules on Ru, Rh and Ir, derived from measurements, the mean absolute error was 0.33 eV (29% of the mean size) in rev-vdW-DF2, 0.49 (43%) in r²SCAN+rVV10, 0.33 (29%) in optB88-vdW and 0.29 (25%) in RPBE. In rev-vdW-DF2, all of them were too strong. RPBE's error is mostly that of NH₃ and two alkanes, which it binds too weakly or not at all. In rev-vdW-DF2, 7 differences between them of over 0.2 eV (0.61 on average) were 25% off, and 100% had the right sign. So rev-vdW-DF2 missed our pass mark (0.2 eV and 25%, with differences under 50% off and 85% right in sign). Trends between faces are barely tested. No measured case had a halogen, a precursor or a large ligand, or was on Mo or a compound.", "That check is of clean faces. Among spectators only two values were checked, water's binding among O on Ru and CO's barrier to burning among O on Rh (with 0.44 of a layer, against the measured 0.5), and the mean absolute error was 0.18 eV (20% of the mean size) in rev-vdW-DF2, 0.33 (37%) in r²SCAN+rVV10, 0.18 (21%) in optB88-vdW and 0.27 (30%) in RPBE. These are too few for a pass.", "A lower arrangement may exist. A fragment that is no step's reactant has seldom had such a start.", "Of 161 random states and tops on covered faces, a search twice as long from another seed found one lower by over 0.1 eV for 29 (18%), by 1.12 eV at most, and only a higher one for 25. It found one for 1 of the 2 that had none.", "In 14 random cases with no spin in the narrower cells, VASP's r²SCAN+rVV10 gave the saddles' heights over their two ends within 0.008 eV of this program's on average (1.0% of their mean size), and 0.04 eV at worst."], "search": "The learned potential PET-MAD relaxed 56 starts, and then 32 changes to the lowest. Another learned potential relaxed the lowest again. DFT relaxed 4 of the proposed structures.", "reaction": "0.5 H2(g) → H*", "its_energy_eV": {"covered": {"rev-vdW-DF2": -0.29, "r²SCAN+rVV10": -0.48, "optB88-vdW": -0.24, "RPBE": -0.18, "range": "0.30 eV, 101% of their mean size (0.24 eV without RPBE)", "signs": "agree"}, "clean": {"rev-vdW-DF2": -0.35, "r²SCAN+rVV10": -0.5, "optB88-vdW": -0.31, "RPBE": -0.27}}, "rise_from_the_clean_face_eV": {"rev-vdW-DF2": 0.06, "r²SCAN+rVV10": 0.02, "optB88-vdW": 0.07, "RPBE": 0.09, "range": "0.07 eV, of values near zero (0.05 eV without RPBE)", "signs": "too near zero to tell"}, "in_rev-vdW-DF2": {"bonded": "H to 1 Co and 1 Si", "bonded_on_the_clean_face": "H to 1 Co and 1 Si", "bonds_to_the_slab_Å": {"H1–Co(s)": [1.61], "H1–Si(s)": [1.74]}, "bader_charge_e": -0.43, "work_function_eV": {"the_layer_alone": 3.83, "with_it": 3.78}, "wavenumbers_cm-1": "496 865 1534", "to_the_nearest_spectators_Å": ["H1–H(l) 3.16", "H1–Co(l) 3.55"], "structure_Å": "H1 0.00 0.00 0.89; Co(s) -0.41 0.68 -0.51; Si(s) 0.69 -1.23 -0.11; H(l) -2.48 0.56 2.77; Co(l) 1.75 -3.09 1.04"}, "notes": ["Some of the clean face's values are from a cell of another width."], "run_times": ["a search for a fragment's layers with the learned potential PET-MAD (232 atoms): 5,628 s on 16 vCPUs (AMD EPYC).", "anneals by molecular dynamics, and relaxations with a learned potential, and not DFT (166 atoms): 141 s on one shared H100.", "relaxations with a learned potential, and not DFT, 2 runs (166 to 167 atoms): 2 s each on one shared H100.", "rev-vdW-DF2 relaxation of a slab in our DFT code, 8 runs (166 to 167 atoms): 268 to 1,643 s each on 16 vCPUs (AMD EPYC, Intel Xeon).", "rev-vdW-DF2 single point on a slab in our DFT code, with a search for lower electronic states, 4 runs (166 to 167 atoms): 54 to 1,038 s each on 16 vCPUs (AMD EPYC).", "a search for a fragment's poses with the learned potential PET-MAD (145 atoms): 85 s on 16 vCPUs (AMD EPYC).", "a search for a fragment's poses among spectators with the learned potential PET-MAD (167 atoms): 412 s on 16 vCPUs (Intel Xeon).", "r²SCAN+rVV10 single point on a slab in our DFT code, with a search for lower electronic states, 2 runs (166 to 167 atoms): 278 to 313 s each on 16 vCPUs (AMD EPYC).", "optB88-vdW single point on a slab in our DFT code, with a search for lower electronic states, 2 runs (166 to 167 atoms): 63 to 89 s each on 16 vCPUs (AMD EPYC).", "RPBE single point on a slab in our DFT code, with a search for lower electronic states, 2 runs (166 to 167 atoms): 78 to 107 s each on 16 vCPUs (AMD EPYC).", "rev-vdW-DF2 force constants of an adsorbate by finite differences in our DFT code (167 atoms): 602 s on 16 vCPUs (Intel Xeon)."]}